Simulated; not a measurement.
{"formula": "La3Ni", "space_group": "Pnma", "property": "shifts of the vibrations at Γ with pressure", "method": {"name": "harmonic modes at Γ, from force constants by displacements in r²SCAN, in cells with 2% less and more volume, with the shape and atoms relaxed, in the same magnetic order", "program": "The DFT code, with our own scripts for the modes and their slopes", "known_error": "In our only test on a metal, Sb, the slope was nearly twice the measured one, while in 14 insulators without moments, half of 62 measured slopes, all under 10 cm⁻¹ per GPa, were met within 0.4."}, "notes": ["A Grüneisen parameter is −d ln ν/d ln V, and a slope is that times the frequency over the bulk modulus, both at zero pressure and 0 K.", "Under 50 cm⁻¹ neither a Grüneisen parameter nor a slope counts as a value, since a small error in the forces can change them much.", "In our tests, two codes' Grüneisen parameters differed by up to 0.15 for lines above 170 cm⁻¹, and mostly by up to 0.4 for those from 90 to 150, and none under 90 was compared. For a line near 90 cm⁻¹ that pressure softens fast, they were −5.9 and −4.4.", "In our tests on 20 non-magnetic metals in r²SCAN, 1.5 times the k-points along each axis changed the highest line's Grüneisen parameter by 3% or less in 18, and by 10 and 14% in the other two.", "The k-points can move a metal's low modes far: in our tests a denser mesh raised one by half in one metal, and made a large imaginary one real in another."], "caution": "Some of these results are doubtful; see the notes after them.", "structure": {"cell": {"a": 7.104, "b": 10.273, "c": 6.686}, "sites": [["La", "4c", 0.0429, 0.25, 0.1433], ["La", "8d", 0.1615, 0.0695, 0.6754], ["Ni", "4c", 0.379, 0.25, 0.9331]], "relaxed_in": "r²SCAN", "starting_structure": "a calculated one from the Materials Project"}, "values": {"highest_mode_slope_cm-1_per_GPa": 4.5, "highest_mode_gruneisen_parameter": 0.8, "least_gruneisen_parameter_of_modes_from_50_cm-1": -1.1, "modes": [{"frequency_cm-1": 30, "symmetry": "B1g", "allowed_in": "Raman", "gruneisen_parameter": null, "slope_cm-1_per_GPa": null, "kinetic_energy_and_motion": "La 88%"}, {"frequency_cm-1": 32, "symmetry": "B3g", "allowed_in": "Raman", "gruneisen_parameter": null, "slope_cm-1_per_GPa": null, "kinetic_energy_and_motion": "La 94%"}, {"frequency_cm-1": 34, "symmetry": "B2u", "allowed_in": "infrared", "gruneisen_parameter": null, "slope_cm-1_per_GPa": null, "kinetic_energy_and_motion": "La 100%"}, {"frequency_cm-1": 34, "symmetry": "B3u", "allowed_in": "infrared", "gruneisen_parameter": null, "slope_cm-1_per_GPa": null, "kinetic_energy_and_motion": "La 99%"}, {"frequency_cm-1": 37, "symmetry": "Ag", "allowed_in": "Raman", "gruneisen_parameter": null, "slope_cm-1_per_GPa": null, "kinetic_energy_and_motion": "La 91%"}, {"frequency_cm-1": 38, "symmetry": "Au", "allowed_in": "neither Raman nor infrared", "gruneisen_parameter": null, "slope_cm-1_per_GPa": null, "kinetic_energy_and_motion": "La 98%"}, {"frequency_cm-1": 46, "symmetry": "Ag", "allowed_in": "Raman", "gruneisen_parameter": null, "slope_cm-1_per_GPa": null, "kinetic_energy_and_motion": "La 97%"}, {"frequency_cm-1": 47, "symmetry": "B2g", "allowed_in": "Raman", "gruneisen_parameter": null, "slope_cm-1_per_GPa": null, "kinetic_energy_and_motion": "La 76%, Ni 24%"}, {"frequency_cm-1": 50, "symmetry": "Au", "allowed_in": "neither Raman nor infrared", "gruneisen_parameter": null, "slope_cm-1_per_GPa": null, "kinetic_energy_and_motion": "La 94%"}, {"frequency_cm-1": 52, "symmetry": "B1g", "allowed_in": "Raman", "gruneisen_parameter": 0.8, "slope_cm-1_per_GPa": 1.7, "kinetic_energy_and_motion": "La 97%"}, {"frequency_cm-1": 56, "symmetry": "Ag", "allowed_in": "Raman", "gruneisen_parameter": 1.4, "slope_cm-1_per_GPa": 3.2, "kinetic_energy_and_motion": "La 96%"}, {"frequency_cm-1": 57, "symmetry": "B3g", "allowed_in": "Raman", "gruneisen_parameter": -0.6, "slope_cm-1_per_GPa": -1.4, "kinetic_energy_and_motion": "Ni 72%, La 28%"}, {"frequency_cm-1": 64, "symmetry": "B2g", "allowed_in": "Raman", "gruneisen_parameter": -0.8, "slope_cm-1_per_GPa": -2.1, "kinetic_energy_and_motion": "La 96%"}, {"frequency_cm-1": 66, "symmetry": "B3g", "allowed_in": "Raman", "gruneisen_parameter": 0.8, "slope_cm-1_per_GPa": 2.3, "kinetic_energy_and_motion": "La 100%"}, {"frequency_cm-1": 66, "symmetry": "B1g", "allowed_in": "Raman", "gruneisen_parameter": 0.8, "slope_cm-1_per_GPa": 2.4, "kinetic_energy_and_motion": "La 95%"}, {"frequency_cm-1": 68, "symmetry": "Au", "allowed_in": "neither Raman nor infrared", "gruneisen_parameter": 1.3, "slope_cm-1_per_GPa": 3.8, "kinetic_energy_and_motion": "La 86%"}, {"frequency_cm-1": 69, "symmetry": "B3u", "allowed_in": "infrared", "gruneisen_parameter": 1.4, "slope_cm-1_per_GPa": 4.0, "kinetic_energy_and_motion": "La 99%"}, {"frequency_cm-1": 69, "symmetry": "B1u", "allowed_in": "infrared", "gruneisen_parameter": 1.8, "slope_cm-1_per_GPa": 5.4, "kinetic_energy_and_motion": "Ni 59%, La 41%"}, {"frequency_cm-1": 70, "symmetry": "B2u", "allowed_in": "infrared", "gruneisen_parameter": 1.3, "slope_cm-1_per_GPa": 3.8, "kinetic_energy_and_motion": "La 72%, Ni 28%"}, {"frequency_cm-1": 72, "symmetry": "Ag", "allowed_in": "Raman", "gruneisen_parameter": 0.3, "slope_cm-1_per_GPa": 0.8, "kinetic_energy_and_motion": "La 76%, Ni 24%"}, {"frequency_cm-1": 72, "symmetry": "B1u", "allowed_in": "infrared", "gruneisen_parameter": -1.1, "slope_cm-1_per_GPa": -3.4, "kinetic_energy_and_motion": "La 92%"}, {"frequency_cm-1": 74, "symmetry": "B2g", "allowed_in": "Raman", "gruneisen_parameter": 1.7, "slope_cm-1_per_GPa": 5.2, "kinetic_energy_and_motion": "La 53%, Ni 47%"}, {"frequency_cm-1": 76, "symmetry": "Au", "allowed_in": "neither Raman nor infrared", "gruneisen_parameter": 2.1, "slope_cm-1_per_GPa": 6.9, "kinetic_energy_and_motion": "Ni 73%, La 27%"}, {"frequency_cm-1": 78, "symmetry": "B1g", "allowed_in": "Raman", "gruneisen_parameter": 1.6, "slope_cm-1_per_GPa": 5.1, "kinetic_energy_and_motion": "La 91%"}, {"frequency_cm-1": 82, "symmetry": "Ag", "allowed_in": "Raman", "gruneisen_parameter": 0.2, "slope_cm-1_per_GPa": 0.6, "kinetic_energy_and_motion": "Ni 67%, La 33%"}, {"frequency_cm-1": 82, "symmetry": "B1u", "allowed_in": "infrared", "gruneisen_parameter": -0.8, "slope_cm-1_per_GPa": -2.8, "kinetic_energy_and_motion": "La 73%, Ni 27%"}, {"frequency_cm-1": 83, "symmetry": "B3u", "allowed_in": "infrared", "gruneisen_parameter": 1.3, "slope_cm-1_per_GPa": 4.6, "kinetic_energy_and_motion": "La 59%, Ni 41%"}, {"frequency_cm-1": 85, "symmetry": "B2u", "allowed_in": "infrared", "gruneisen_parameter": 1.3, "slope_cm-1_per_GPa": 4.7, "kinetic_energy_and_motion": "La 96%"}, {"frequency_cm-1": 88, "symmetry": "B2g", "allowed_in": "Raman", "gruneisen_parameter": 1.2, "slope_cm-1_per_GPa": 4.6, "kinetic_energy_and_motion": "La 72%, Ni 28%"}, {"frequency_cm-1": 88, "symmetry": "B3g", "allowed_in": "Raman", "gruneisen_parameter": 2.6, "slope_cm-1_per_GPa": 9.8, "kinetic_energy_and_motion": "La 86%"}, {"frequency_cm-1": 89, "symmetry": "B3u", "allowed_in": "infrared", "gruneisen_parameter": 1.0, "slope_cm-1_per_GPa": 3.8, "kinetic_energy_and_motion": "Ni 54%, La 46%"}, {"frequency_cm-1": 90, "symmetry": "Au", "allowed_in": "neither Raman nor infrared", "gruneisen_parameter": 0.6, "slope_cm-1_per_GPa": 2.1, "kinetic_energy_and_motion": "La 94%"}, {"frequency_cm-1": 90, "symmetry": "B1u", "allowed_in": "infrared", "gruneisen_parameter": 0.7, "slope_cm-1_per_GPa": 2.9, "kinetic_energy_and_motion": "La 99%"}, {"frequency_cm-1": 94, "symmetry": "B2g", "allowed_in": "Raman", "gruneisen_parameter": 0.8, "slope_cm-1_per_GPa": 3.3, "kinetic_energy_and_motion": "La 90%"}, {"frequency_cm-1": 97, "symmetry": "Ag", "allowed_in": "Raman", "gruneisen_parameter": 0.1, "slope_cm-1_per_GPa": 0.4, "kinetic_energy_and_motion": "La 82%, Ni 18%"}, {"frequency_cm-1": 97, "symmetry": "B2u", "allowed_in": "infrared", "gruneisen_parameter": 2.0, "slope_cm-1_per_GPa": 8.2, "kinetic_energy_and_motion": "Ni 56%, La 44%"}, {"frequency_cm-1": 102, "symmetry": "B3u", "allowed_in": "infrared", "gruneisen_parameter": 0.8, "slope_cm-1_per_GPa": 3.7, "kinetic_energy_and_motion": "La 90%"}, {"frequency_cm-1": 105, "symmetry": "B1u", "allowed_in": "infrared", "gruneisen_parameter": 0.3, "slope_cm-1_per_GPa": 1.6, "kinetic_energy_and_motion": "La 95%"}, {"frequency_cm-1": 107, "symmetry": "B3g", "allowed_in": "Raman", "gruneisen_parameter": 1.4, "slope_cm-1_per_GPa": 6.5, "kinetic_energy_and_motion": "La 91%"}, {"frequency_cm-1": 108, "symmetry": "B2g", "allowed_in": "Raman", "gruneisen_parameter": 0.8, "slope_cm-1_per_GPa": 3.7, "kinetic_energy_and_motion": "La 99%"}, {"frequency_cm-1": 109, "symmetry": "B1g", "allowed_in": "Raman", "gruneisen_parameter": 2.1, "slope_cm-1_per_GPa": 9.5, "kinetic_energy_and_motion": "Ni 71%, La 29%"}, {"frequency_cm-1": 120, "symmetry": "Ag", "allowed_in": "Raman", "gruneisen_parameter": 0.7, "slope_cm-1_per_GPa": 3.7, "kinetic_energy_and_motion": "Ni 76%, La 24%"}, {"frequency_cm-1": 120, "symmetry": "B3u", "allowed_in": "infrared", "gruneisen_parameter": 0.8, "slope_cm-1_per_GPa": 4.2, "kinetic_energy_and_motion": "Ni 81%, La 19%"}, {"frequency_cm-1": 130, "symmetry": "B1u", "allowed_in": "infrared", "gruneisen_parameter": 0.4, "slope_cm-1_per_GPa": 2.5, "kinetic_energy_and_motion": "Ni 87%"}, {"frequency_cm-1": 134, "symmetry": "B2g", "allowed_in": "Raman", "gruneisen_parameter": 0.8, "slope_cm-1_per_GPa": 4.5, "kinetic_energy_and_motion": "Ni 85%"}], "bulk_modulus_GPa": 23, "percent_change_of_axes_for_1_percent_of_volume": {"a": 0.35, "b": 0.52, "c": 0.12}}, "ground_state": {"method": "r²SCAN", "program": "dft", "energy_above_hull_meV_per_atom": 0, "magnetic_order": "ferromagnetic", "kind_of_order_is_decided_in_this_method": false}, "notes_on_the_results": {"notes": ["The lines at 30, 32 and 34 cm⁻¹ move too unevenly on the two sides to have a single slope. Squeezing and stretching give Grüneisen parameters of 7.21 and −0.35 at 30 cm⁻¹; 3.34 and −1.40 at 32 cm⁻¹; 4.98 and 9.70 at 34 cm⁻¹. Any other figure for such a line is the mean of the two sides', and counts as no value.", "If it's really a metal, free electrons largely hide the infrared lines.", "A separate calculation of its harmonic spectrum, by frozen waves, found no imaginary mode at its own wavevectors.", "The remaining notes are on the crystal's structure and ground state.", "The magnetic order is undecided, since the lowest states are too close to rank with confidence. DFT often gives a metal weak moments that the real one lacks, so this one's may not be real."]}, "run_times": {"this_property": ["r²SCAN relaxation in a fixed cell, 10 runs (16 atoms, 200 k-points, spin-polarised): from 3.7 min (3 steps) to 5.5 min (5 steps) on 16 vCPUs (AMD EPYC), summing to 46 min.", "r²SCAN finite-difference Γ-point phonons with their ground state, 3 runs (16 atoms, 200 k-points, spin-polarised): 53 to 81 min each on 16 vCPUs (Intel Xeon), summing to 3.1 h.", "Together these used 63 vCPU-hours."]}}